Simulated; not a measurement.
{"formula": "RbLaS2", "space_group": "R-3m", "property": "Bader charges", "method": {"name": "r²SCAN+rVV10, with Bader's analysis of the density", "program": "our DFT code", "known_error": "In our tests on over 100 crystals, our DFT code's and VASP's mean charges of an element differed by 0.01 e in the median, and by about 0.3 e at most, in perchlorates, where our DFT code's match a calculation with all the electrons."}, "notes": ["A Bader charge is not an oxidation state: in a salt it's usually smaller, and in an alloy it also counts how the atoms share the space.", "Our own script averages the atoms' charges, and gives any maximum of the density on a bond between two like atoms of a non-metal or metalloid to those atoms.", "The remaining notes are on the crystal's structure and ground state.", "The gap in r²SCAN+rVV10 is typically 20 to 30% too narrow, by our tests."], "structure": {"cell": {"a": 4.296, "c": 22.793}, "sites": [["Rb", "3a", 0, 0, 0], ["La", "3b", 0, 0, 0.5], ["S", "6c", 0, 0, 0.2337]], "relaxed_in": "r²SCAN+rVV10", "starting_structure": "a measured one from the Crystallography Open Database"}, "values": {"mean_charges_e": {"Rb": 0.8, "La": 1.93, "S": -1.36}, "mean_basin_volumes_Å3": {"Rb": 28.5, "La": 21.6, "S": 35.6}}, "ground_state": {"method": "r²SCAN+rVV10", "program": "our DFT code", "energy_above_hull_meV_per_atom": 0, "magnetic_order": "none"}, "run_times": {"this_property": ["Our DFT code, r²SCAN+rVV10 single point with Bader charges (4 atoms, 392 k-points): 7 s on 4 vCPUs (AMD EPYC)."]}}